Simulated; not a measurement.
{"material": "amorphous SiO₂/largely crystalline HfO₂ with an oxide layer of 75% Dy and 25% Rb", "family": "dipole layers between amorphous silica and largely crystalline hafnia", "design": {"dopant": "Rb", "codopant": "Dy", "share": 75}, "added_cations_1e14_per_cm2": {"Dy": 5.44, "Rb": 1.81}, "method": "Learned potentials made this structure. NEP89 quenched the two films, and PET-MAD relaxed them, and then, with every mass set to 25 u, melted the middle of the stack at 5000 K, held it at 3200 K for 4.5 ps, cooled it to 1400 K in 9 ps and then to 100 K, and relaxed it. r²SCAN in our DFT code at 500 eV (PAW, Γ point, dipole correction) then relaxed it for up to 12 steps, towards 0.12 eV/Å. Atoms tagged 0 stayed where the potentials put them, and those tagged 2 moved as one body. The undoped stacks' and crystalline oxides' values were calculated beforehand in our DFT code, with the same PAW files. A threshold shift is the vacuum step of a blank, which is the same stack with a layer of HfO₂, less this stack's. The learned potential is poor for open 4f shells, so it melted Y in place of Dy, and only the DFT relaxation tells the two apart. There Dy is trivalent, with its 4f electrons held in the core, so their levels are left out of the gap.", "check_against_measurements": "This method missed its check: for six elements, differences between mean shifts were 0.32 V off, where 0.25 was allowed and predicting no change gives 0.44. That supports a large change's direction, and not its size. The other quantities are unchecked. Measured with Dy alone, in other stacks: about −0.25 V from a 1 nm cap, of which an unknown share reached the interface (Van Elshocht et al., Journal of Vacuum Science and Technology B 27, 209, 2009). No measured shift was compared for Rb.", "limits": "There is no silicon channel, gate metal or fixed charge, and the layer was put at the interface by hand. The potentials have no explicit long-range electrostatics. PET-MAD's energies favour large dipoles more than r²SCAN's do, so it probably exaggerates differences between layers. The slab's free faces can set its gap. The melt's height is fixed by an assumed volume for each oxide, which the added thickness mostly repeats.", "note": "This is one small glass. Its step scatters from glass to glass by 0.6 to 1.2 V, depending on the layer, so only the mean of many is a prediction. A state's shares are as our DFT code divides it among the atoms, and another division would give other shares.", "caution": "Some of these results are doubtful; see the notes after them.", "zero_of_the_shifts": "The blank only adds HfO₂ to HfO₂, which should shift nothing, yet its vacuum step lies 0.26 ± 0.05 V from that of the stack with no layer, for an unknown cause. So the zero of these shifts is unsure by about that much, and those from the blank were mostly more negative than the measured ones.", "threshold_shift_of_all_cells_V": {"mean": -0.789, "standard_error": 0.092, "cells": 127, "mean_from_the_stack_with_no_layer": -0.521}, "r2SCAN": {"vacuum_step_hafnia_less_silica_eV": -1.569, "slab_gap_eV": 3.802, "highest_filled_state_shares": {"O": 0.94, "Si": 0.01, "Hf": 0.02, "Dy": 0.02, "Rb": 0.01}, "lowest_empty_state_shares": {"O": 0.4, "Si": 0.0, "Hf": 0.59, "Dy": 0.0, "Rb": 0.0}, "threshold_shift_V": -0.817, "largest_force_left_eV_per_angstrom": 0.288, "dopants": {"Dy": {"effective_coordination_number": 5.07, "oxygen_bond_angstrom": 2.236, "share_of_its_oxygens_on_Si": 0.55, "share_of_its_oxygens_on_Hf": 0.62}, "Rb": {"effective_coordination_number": 5.36, "oxygen_bond_angstrom": 2.942, "share_of_its_oxygens_on_Si": 0.82, "share_of_its_oxygens_on_Hf": 0.27}}, "Si_O_Si_bridges": 39, "oxygens_on_one_Si": 19, "O_O_bonds": 0}, "structure_from_the_learned_potentials": {"cell_angstrom": [10.5, 10.5, 29.0], "elements": "O Si Si Si O O O Si O O O Si Si O Si O Si Si Si O Si O O Si O O O Si Si O O O O O Si O O Si O O Si O O O O Si O O Si O O O O Si O Si O O O Si Si O O Si O O O O O O O O Hf O O Hf O O O O Hf O O Hf Hf O Hf O O O Hf O Hf O O O O O Hf O Hf O O O Hf O O Hf O O Hf Hf O O Hf O O O O Hf Hf O O O O Hf O Hf O O Hf O O O Hf O O O Hf O Hf O O Hf Dy O O O Dy O O Dy Dy O O Rb Rb Dy O Dy O O", "tags": "111000111110010001101110010110011100010110000011001010110000011100100001212122111212211222111112212121112212111121222211221111222212112222221121111111111111111111", "positions_angstrom": [[2.411, 4.509, 12.085], [3.79, 4.399, 11.294], [6.746, 6.928, 8.949], [1.159, 3.825, 5.827], [6.919, 7.622, 5.843], [6.469, 1.469, 6.064], [9.993, 4.388, 9.82], [8.402, 4.363, 10.236], [3.249, 9.814, 15.661], [7.398, 2.966, 13.606], [3.639, 8.356, 10.659], [8.874, 3.632, 6.153], [10.361, 4.846, 8.328], [9.935, 2.969, 13.365], [3.841, 4.795, 5.631], [1.033, 4.197, 7.414], [7.846, 0.888, 6.742], [8.27, 1.242, 9.802], [3.321, 9.841, 10.058], [4.77, 3.497, 5.232], [7.056, 0.211, 16.256], [9.899, 0.932, 9.866], [4.354, 1.736, 20.089], [8.081, 8.376, 6.727], [1.217, 0.791, 8.064], [8.688, 0.002, 16.42], [1.856, 8.238, 7.245], [9.41, 9.282, 15.511], [0.521, 10.467, 9.238], [8.982, 2.022, 6.446], [10.392, 9.069, 8.697], [4.564, 3.031, 11.893], [6.122, 7.572, 10.269], [7.014, 0.414, 14.557], [2.26, 1.358, 6.961], [3.602, 4.779, 7.23], [3.718, 9.927, 8.455], [8.674, 4.008, 13.346], [2.317, 4.683, 5.039], [7.925, 2.859, 9.865], [3.852, 1.564, 12.201], [7.567, 8.204, 8.286], [1.594, 2.268, 5.813], [10.159, 4.002, 5.201], [4.715, 6.122, 5.31], [6.066, 3.047, 6.115], [4.555, 5.851, 11.423], [7.776, 0.591, 11.181], [0.318, 7.854, 7.72], [0.245, 6.421, 8.494], [1.7, 10.044, 10.281], [8.157, 9.908, 6.186], [2.022, 1.623, 16.358], [4.162, 3.597, 8.173], [8.378, 4.65, 11.841], [4.871, 7.451, 11.304], [7.372, 3.883, 5.591], [3.384, 2.216, 7.774], [7.768, 0.681, 8.327], [3.17, 9.232, 7.078], [5.41, 7.195, 6.319], [3.86, 4.041, 9.682], [7.588, 5.609, 9.505], [2.841, 0.319, 16.808], [5.585, 6.609, 7.834], [2.811, 0.039, 6.185], [4.006, 0.527, 10.925], [9.612, 7.793, 6.6], [8.996, 4.578, 7.475], [4.389, 8.449, 6.387], [5.712, 3.369, 7.687], [5.369, 8.169, 12.624], [4.218, 0.027, 23.532], [4.44, 3.749, 14.746], [5.69, 0.028, 22.148], [3.069, 0.042, 19.836], [2.925, 8.784, 23.905], [8.21, 7.026, 21.953], [4.281, 7.052, 14.956], [7.103, 8.727, 20.286], [0.568, 5.253, 18.716], [8.213, 3.527, 21.954], [9.489, 1.584, 19.553], [4.218, 3.527, 23.535], [6.802, 5.28, 22.439], [7.179, 6.896, 18.287], [5.744, 2.33, 14.527], [5.685, 7.028, 22.145], [0.119, 1.777, 23.956], [0.118, 8.778, 23.958], [5.734, 1.907, 18.591], [9.788, 3.771, 18.093], [8.531, 3.471, 19.797], [7.04, 1.768, 20.323], [4.456, 6.741, 18.078], [2.964, 0.028, 21.947], [5.366, 8.776, 23.96], [1.72, 8.782, 20.235], [9.47, 3.527, 23.536], [9.632, 5.273, 20.162], [1.551, 5.282, 22.433], [1.897, 3.744, 18.376], [6.115, 5.248, 16.545], [4.353, 5.268, 20.135], [1.555, 1.779, 22.432], [0.434, 7.03, 22.143], [4.105, 0.488, 17.916], [6.805, 1.777, 22.44], [4.556, 3.563, 18.227], [1.799, 10.272, 18.096], [4.043, 5.436, 15.89], [8.458, 6.997, 19.824], [5.69, 3.528, 22.148], [1.823, 6.921, 18.31], [1.554, 8.78, 22.431], [0.439, 0.029, 22.142], [0.116, 5.279, 23.958], [5.363, 5.279, 23.961], [9.509, 8.943, 19.444], [3.23, 3.531, 19.855], [9.468, 7.028, 23.535], [8.216, 0.021, 21.955], [7.085, 3.49, 18.455], [8.455, 7.985, 15.395], [4.224, 8.83, 19.833], [8.248, 0.032, 19.864], [2.962, 3.53, 21.951], [9.472, 0.025, 23.534], [8.176, 5.28, 23.909], [8.179, 1.78, 23.91], [0.604, 8.509, 18.286], [2.922, 5.284, 23.904], [1.827, 5.321, 20.349], [7.114, 5.318, 20.289], [6.803, 8.778, 22.438], [2.958, 7.037, 21.949], [0.437, 3.53, 22.143], [2.926, 1.78, 23.904], [4.215, 7.03, 23.533], [5.366, 1.777, 23.961], [3.224, 6.995, 19.807], [6.156, 9.347, 16.328], [8.176, 8.777, 23.911], [5.818, 5.209, 18.61], [5.773, 8.619, 18.342], [2.164, 4.927, 15.549], [2.377, 1.701, 12.791], [0.238, 8.951, 16.378], [1.809, 3.54, 13.909], [6.198, 1.669, 16.447], [9.773, 6.768, 18.047], [8.594, 1.002, 13.131], [0.679, 2.007, 18.117], [8.726, 5.171, 14.424], [6.958, 0.17, 18.279], [8.171, 7.524, 12.501], [1.744, 9.48, 13.293], [4.959, 9.034, 14.539], [4.769, 0.955, 13.435], [8.168, 6.095, 16.31], [9.706, 9.869, 14.02], [1.802, 1.74, 20.182]]}, "structure_after_r2SCAN": {"cell_angstrom": [10.5, 10.5, 29.0], "elements": "O Si Si Si O O O Si O O O Si Si O Si O Si Si Si O Si O O Si O O O Si Si O O O O O Si O O Si O O Si O O O O Si O O Si O O O O Si O Si O O O Si Si O O Si O O O O O O O O Hf O O Hf O O O O Hf O O Hf Hf O Hf O O O Hf O Hf O O O O O Hf O Hf O O O Hf O O Hf O O Hf Hf O O Hf O O O O Hf Hf O O O O Hf O Hf O O Hf O O O Hf O O O Hf O Hf O O Hf Dy O O O Dy O O Dy Dy O O Rb Rb Dy O Dy O O", "tags": "111000111110010001101110010110011100010110000011001010110000011100100001212122111212211222111112212121112212111121222211221111222212112222221121111111111111111111", "positions_angstrom": [[2.378, 4.637, 12.054], [3.749, 4.469, 11.275], [6.751, 6.927, 8.916], [1.159, 3.825, 5.827], [6.919, 7.622, 5.843], [6.469, 1.469, 6.064], [10.004, 4.373, 9.81], [8.402, 4.402, 10.18], [2.784, 9.918, 15.266], [7.279, 3.305, 13.516], [3.686, 8.406, 10.741], [8.874, 3.632, 6.153], [10.361, 4.846, 8.328], [9.841, 3.17, 13.313], [3.841, 4.795, 5.631], [1.033, 4.197, 7.414], [7.846, 0.888, 6.742], [8.258, 1.259, 9.774], [3.305, 9.838, 10.053], [4.77, 3.497, 5.232], [6.734, 0.466, 15.864], [9.881, 0.924, 9.874], [3.944, 1.96, 19.617], [8.081, 8.376, 6.727], [1.217, 0.791, 8.064], [8.39, 0.221, 16.085], [1.856, 8.238, 7.245], [9.097, 9.5, 15.157], [0.52, 10.47, 9.245], [8.982, 2.022, 6.446], [10.392, 9.069, 8.697], [4.515, 3.076, 11.912], [6.116, 7.584, 10.214], [6.832, 0.731, 14.196], [2.26, 1.358, 6.961], [3.602, 4.779, 7.23], [3.718, 9.927, 8.455], [8.615, 4.247, 13.254], [2.317, 4.683, 5.039], [7.937, 2.883, 9.862], [3.635, 1.619, 12.043], [7.567, 8.204, 8.286], [1.594, 2.268, 5.813], [10.159, 4.002, 5.201], [4.715, 6.122, 5.31], [6.066, 3.047, 6.115], [4.583, 5.873, 11.409], [7.678, 0.616, 11.11], [0.318, 7.854, 7.72], [0.245, 6.421, 8.494], [1.695, 10.001, 10.261], [8.157, 9.908, 6.186], [1.646, 1.864, 15.83], [4.162, 3.597, 8.173], [8.351, 4.821, 11.735], [4.932, 7.465, 11.306], [7.372, 3.883, 5.591], [3.384, 2.216, 7.774], [7.768, 0.681, 8.327], [3.17, 9.232, 7.078], [5.41, 7.195, 6.319], [3.85, 4.039, 9.684], [7.594, 5.614, 9.411], [2.415, 0.523, 16.317], [5.585, 6.609, 7.834], [2.811, 0.039, 6.185], [3.98, 0.598, 10.811], [9.612, 7.793, 6.6], [8.996, 4.578, 7.475], [4.389, 8.449, 6.387], [5.712, 3.369, 7.687], [5.556, 8.134, 12.594], [3.814, 0.251, 23.047], [4.073, 3.9, 14.528], [5.286, 0.252, 21.662], [2.666, 0.288, 19.346], [2.521, 9.008, 23.419], [7.806, 7.25, 21.468], [3.806, 7.307, 14.512], [6.67, 8.974, 19.8], [0.163, 5.471, 18.248], [7.81, 3.751, 21.469], [9.086, 1.807, 19.078], [3.814, 3.751, 23.05], [6.398, 5.504, 21.954], [6.753, 7.149, 17.86], [5.492, 2.629, 14.112], [5.281, 7.252, 21.66], [-0.285, 2.001, 23.47], [-0.286, 9.002, 23.472], [5.33, 2.139, 18.112], [9.382, 3.992, 17.632], [8.138, 3.692, 19.324], [6.629, 1.979, 19.841], [4.035, 6.913, 17.555], [2.561, 0.252, 21.461], [4.962, 9.0, 23.475], [1.315, 9.025, 19.771], [9.066, 3.751, 23.05], [9.241, 5.49, 19.702], [1.148, 5.506, 21.948], [1.489, 3.955, 17.896], [5.799, 5.507, 16.096], [3.968, 5.506, 19.663], [1.151, 2.003, 21.947], [0.03, 7.255, 21.657], [3.68, 0.734, 17.426], [6.401, 2.001, 21.955], [4.164, 3.801, 17.77], [1.363, 10.543, 17.628], [3.719, 5.729, 15.535], [8.055, 7.233, 19.368], [5.286, 3.752, 21.663], [1.412, 7.146, 17.863], [1.15, 9.004, 21.946], [0.035, 0.253, 21.656], [-0.288, 5.503, 23.473], [4.959, 5.503, 23.476], [9.101, 9.16, 19.045], [2.825, 3.755, 19.372], [9.064, 7.252, 23.05], [7.812, 0.245, 21.469], [6.691, 3.714, 17.99], [8.083, 8.263, 15.013], [3.791, 9.047, 19.306], [7.846, 0.258, 19.393], [2.559, 3.754, 21.466], [9.069, 0.249, 23.049], [7.772, 5.504, 23.423], [7.775, 2.004, 23.424], [0.218, 8.743, 17.913], [2.519, 5.508, 23.419], [1.434, 5.533, 19.865], [6.727, 5.535, 19.818], [6.399, 9.002, 21.953], [2.554, 7.261, 21.464], [0.033, 3.754, 21.657], [2.522, 2.005, 23.418], [3.811, 7.254, 23.048], [4.962, 2.001, 23.476], [2.83, 7.202, 19.327], [5.78, 9.622, 15.856], [7.772, 9.001, 23.426], [5.455, 5.423, 18.151], [5.358, 8.852, 17.844], [1.827, 5.276, 15.192], [2.132, 1.87, 12.41], [-0.094, 9.068, 15.997], [1.656, 3.512, 13.835], [5.843, 1.913, 16.036], [9.359, 7.009, 17.633], [8.548, 1.258, 12.958], [0.259, 2.225, 17.64], [8.78, 5.466, 14.244], [6.571, 0.391, 17.793], [8.264, 7.984, 12.068], [1.168, 7.558, 13.783], [4.589, 9.316, 14.105], [4.438, 1.048, 13.356], [7.821, 6.39, 15.921], [9.528, 10.037, 13.705], [1.39, 1.971, 19.69]]}, "notes_on_the_results": {"known_limit": "Where our DFT code holds a lanthanide's 4f shell in the core, it uses pslibrary's PAW files with an added f projector. That projector was set by agreement with VASP, so a repeat in VASP isn't wholly independent. "}, "run_times": ["melt and quench of 2 cells with the learned potential PET-MAD, 64 runs (162 atoms): 2,013 to 7,165 s each on 4 vCPUs (AMD EPYC, Intel Xeon).", "r²SCAN relaxation in our DFT code, 127 runs (162 atoms): 134 to 1,082 s each on 16 vCPUs (AMD EPYC, Intel Xeon).", "HSE06 single point in our DFT code, 4 runs (162 atoms): 441 to 840 s each on 16 vCPUs (AMD EPYC, Intel Xeon)."]}